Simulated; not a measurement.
{"formula": "CaCuSn2", "space_group": "P2_1/m", "property": "Bader charges", "method": {"name": "r²SCAN, with Bader's analysis of the density", "program": "our DFT code", "known_error": "In our tests on over 100 crystals, our DFT code's and VASP's mean charges of an element differed by 0.01 e in the median, and by about 0.3 e at most, in perchlorates, where our DFT code's match a calculation with all the electrons."}, "notes": ["Sites are numbered by element in the order of the structure's list, and are given only where an element's atoms differ by 0.05 e or more.", "A Bader charge is not an oxidation state: in a salt it's usually smaller, and in an alloy it also counts how the atoms share the space.", "Our own script averages the atoms' charges, and gives any maximum of the density on a bond between two like atoms of a non-metal or metalloid to those atoms.", "Electrons between the atoms, as in an electride, count as an atom's unless the density has a maximum there.", "The values leave out spin–orbit coupling."], "values": {"mean_charges_e": {"Ca": 1.42, "Cu": -0.47, "Sn": -0.48}, "charges_of_unlike_sites_e": {"Sn1": -0.74, "Sn2": -0.21}, "mean_basin_volumes_Å3": {"Ca": 15.5, "Cu": 18.6, "Sn": 30.8}}, "structure": {"cell": {"a": 4.434, "b": 4.451, "c": 9.931, "beta": 102.56}, "sites": [["Ca", "2e", 0.1138, 0.25, 0.2156], ["Cu", "2e", 0.3277, 0.25, 0.6541], ["Sn", "2e", 0.4436, 0.25, 0.9133], ["Sn", "2e", 0.7503, 0.25, 0.4977]], "relaxed_in": "r²SCAN", "starting_structure": "a calculated one from the Alexandria database"}, "ground_state": {"method": "r²SCAN", "program": "our DFT code", "energy_above_hull_meV_per_atom": 20, "magnetic_order": "none"}, "run_times": {"this_property": ["Our DFT code, r²SCAN single point with Bader charges (8 atoms, 480 k-points): 46 s on 16 vCPUs (Intel Xeon)."]}}